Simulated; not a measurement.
{"formula": "Tl2CuF4", "space_group": "I4/mmm", "property": "Bader charges", "method": {"name": "r²SCAN+U (U = 3 eV on Cu), with Bader's analysis of the density", "program": "our DFT code", "known_error": "In our tests on over 100 crystals, our DFT code's and VASP's mean charges of an element differed by 0.01 e in the median, and by about 0.3 e at most, in perchlorates, where our DFT code's match a calculation with all the electrons."}, "notes": ["A Bader charge is not an oxidation state: in a salt it's usually smaller, and in an alloy it also counts how the atoms share the space.", "Our own script averages the atoms' charges, and gives any maximum of the density on a bond between two like atoms of a non-metal or metalloid to those atoms.", "The values leave out spin–orbit coupling.", "The remaining notes are on the crystal's structure and ground state.", "In our tests on five chlorides and bromides, the gap in r²SCAN with a U was up to 1.5 eV too narrow. We have tested no fluoride, whose gap may be several eV too narrow.", "r²SCAN+U can choose the wrong magnetic order, or give one to a crystal that really has none.", "Where Cu is beyond divalent, the gap and the moments can be false: r²SCAN with a U gave both to LaCuO₃, whose films are paramagnetic metals (Wang et al., arXiv:2504.07369, 2025)."], "values": {"mean_charges_e": {"Tl": 0.87, "Cu": 1.42, "F": -0.79}, "mean_basin_volumes_Å3": {"Tl": 28.4, "Cu": 8.4, "F": 13.3}}, "structure": {"cell": {"a": 4.182, "c": 13.538}, "sites": [["Tl", "4e", 0, 0, 0.3567], ["Cu", "2a", 0, 0, 0], ["F", "4c", 0, 0.5, 0], ["F", "4e", 0, 0, 0.1394]], "relaxed_in": "r²SCAN+U (U = 3 eV on Cu)", "starting_structure": "a calculated one from the Materials Project"}, "ground_state": {"method": "r²SCAN+U", "program": "our DFT code", "energy_above_hull_meV_per_atom": 7, "magnetic_order": "antiferromagnetic"}, "notes_on_the_results": {"notes": ["The remaining notes are on the crystal's structure and ground state.", "The crystal lies 7 meV per atom above another structure of this formula, one from our own calculations in space group Cmce."]}, "run_times": {"this_property": ["Our DFT code, r²SCAN+U single point with Bader charges (14 atoms, 200 k-points, spin-polarised): 29 s on 16 vCPUs (Intel Xeon)."]}}